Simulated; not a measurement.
{"formula": "Pu2ClF6", "space_group": "Immm", "property": "band gap", "method": {"name": "HSE06, without phonons or spin–orbit coupling", "program": "dft", "known_error": "We have no test on such magnets, and in our tests on four magnetic dioxides of actinides HSE06 missed the measured gap by 0.3 eV on average."}, "notes": ["HSE06 with spin–orbit coupling isn't set up here for magnets.", "Spin–orbit coupling, which is left out, splits a partly filled f shell, and may change this gap markedly.", "The remaining notes are on the crystal's structure and ground state.", "A partly filled 5f shell has several states in r²SCAN, and a calculation can end in one that is up to 0.1 eV per atom above the lowest, with another gap and another ranking of the magnetic orders.", "The ground state's two gaps alone don't show whether spin–orbit coupling has inverted the bands.", "r²SCAN can give a metal moments that are too large, or that the real one lacks, and can choose the wrong order."], "caution": "Some of these results are doubtful; see the notes after them.", "structure": {"cell": {"a": 4.103, "b": 7.232, "c": 9.271}, "sites": [["Pu", "4i", 0, 0, 0.2913], ["Cl", "2a", 0, 0, 0], ["F", "4h", 0, 0.167, 0.5], ["F", "8l", 0, 0.3334, 0.2184]], "relaxed_in": "r²SCAN", "starting_structure": "a calculated one from the Alexandria database"}, "values": {"band_gap_eV": 0.28, "gap_type": null, "least_direct_gap_eV": null, "band_gap_with_spin_orbit_eV": null}, "ground_state": {"method": "r²SCAN", "program": "dft", "energy_above_hull_meV_per_atom": 6, "band_gap_eV": 0.0, "band_gap_with_spin_orbit_eV": 0.06, "magnetic_order": "ferromagnetic", "kind_of_order_is_decided_in_this_method": false}, "notes_on_the_results": {"notes": ["Whether the gap is direct is left open, since the calculated cell, of 18 atoms, is nearly 2 copies of a smaller one, whose bands it folds together.", "HSE06's state is the lower of two that were found with the d or f orbitals filled differently, by 2 meV per atom.", "The remaining notes are on the crystal's structure and ground state.", "The ground state's moments on plutonium are the spins alone, without the orbital moments that spin–orbit coupling brings. The real moments on plutonium, and their order, may be quite different, or they may vanish.", "The magnetic order is undecided, since the lowest states are too close to rank with confidence.", "A distortion to a lower symmetry shifts atoms by up to 0.09 Å, which is averaged out in the structure that is given.", "r²SCAN puts the filled 5f levels of plutonium too high and the empty ones too low, which can close a gap, and then makes its magnetic order unreliable. Such salts are usually insulators, so the real crystal may well have a gap."]}, "run_times": {"this_property": ["HSE06 single point with band energies (18 atoms, 72 k-points, bands at 7 k-points, spin-polarised): 21 min on 16 vCPUs (Intel Xeon).", "HSE06 single point with band energies, 2 runs (18 atoms, 72 k-points, spin-polarised): 13 min (bands at 7 k-points) and 22 min (bands at 20 k-points) on 32 vCPUs (Intel Xeon).", "PBEsol+U single point, 2 runs (18 atoms, 8 k-points, spin-polarised): 33 to 64 s each on 4 vCPUs (Intel Xeon).", "PBEsol+U search for the lowest filling of the orbitals (18 atoms, 8 k-points, spin-polarised, light settings): 2.9 min on 4 vCPUs (Intel Xeon).", "Together these used 25 vCPU-hours."]}}